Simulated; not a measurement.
{"formula": "SrCaMn2O6", "space_group": "Cmmm", "property": "band gap", "method": {"name": "HSE06, without phonons or spin–orbit coupling", "program": "dft", "known_error": "In our tests on 44 magnetic insulators of 3d metals, HSE06 missed the measured gap, mostly an edge of absorption, by 0.7 eV on average, and was usually too wide."}, "notes": ["Whether the gap is direct is judged in the zone of the magnetic cell, which is twice as large as the crystal's primitive cell and folds its bands.", "The remaining notes are on the crystal's structure and ground state.", "r²SCAN+U can choose the wrong magnetic order, or give one to a crystal that really has none."], "caution": "The crystal's structure or ground state is in some doubt; see the notes after the results.", "structure": {"cell": {"a": 7.449, "b": 7.539, "c": 3.798}, "sites": [["Sr", "2a", 0, 0, 0], ["Ca", "2b", 0.5, 0, 0], ["Mn", "4f", 0.25, 0.25, 0.5], ["O", "4e", 0.25, 0.25, 0], ["O", "4h", 0.2869, 0, 0.5], ["O", "4j", 0, 0.2213, 0.5]], "relaxed_in": "r²SCAN+U (U = 1.7 eV on Mn)", "starting_structure": "a calculated one from the Materials Project"}, "values": {"band_gap_eV": 2.04, "gap_type": "direct", "least_direct_gap_eV": 2.04, "sizes_of_the_largest_moments_within_atomic_spheres_μB": {"Mn": 2.53}}, "ground_state": {"method": "r²SCAN+U", "program": "dft", "energy_above_hull_meV_per_atom": 50, "band_gap_eV": 0.97, "magnetic_order": "antiferromagnetic"}, "notes_on_the_results": {"notes": ["The remaining notes are on the crystal's structure and ground state.", "Another structure of this formula, one from the Materials Project in space group Pmc2_1, lies 9 meV per atom below the crystal."]}, "run_times": {"this_property": ["HSE06 single point (20 atoms, 32 k-points, spin-polarised): 18 s on 16 vCPUs (AMD EPYC)."]}}